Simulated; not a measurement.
{"film": "amorphous In–Zn oxide (In:Zn = 1:5)", "defect": "one added H", "method": "Plane-wave PAW DFT in VASP 6.6.1, with the potentials In_d, Ga_d_GW, Zn, O and H, at 450 eV, in a periodic amorphous cell of about 72 metal atoms, made self-consistent at the one k-point (¼, ¼, ¼). Each run begins with a rough one in PBEsol, which in a charged cell gives a BRMIX warning, as it starts from neutral atoms. Every run is a single point at a structure that r²SCAN relaxed in our DFT code, in a cell that a learned potential had quenched. A defect's structure is a minimum from a search about one site. It needn't be the lowest there, nor its charge the stable one. The cell has one defect for about 100 O, and a uniform background cancels any charge. Its O are matched to the perfect film's by the least movement, which also names any vacant site, and a distance from the defect is from the nearest of that site and its H. r²SCAN and LAK are meta-GGAs, and HSE06 is a screened hybrid. A shift is a core electron's binding energy, as XPS sees it, less its element's mean in the perfect cell. An initial-state shift has no hole, and is that of the depth of r²SCAN's 1s level, for the metals too. A shift with the hole comes from the cost in total energy of taking an electron from one atom's O 1s, In 3d, Ga 2p or Zn 2p shell and out of the cell, while the valence electrons relax, without spin, and the atoms and the other core electrons are held. That cost less the 1s level's depth is set against its mean over eight O, or two atoms of that metal, drawn at random from the perfect cell, and the difference is added to the initial-state shift. A defect's cell is aligned with the perfect one on the levels of the half of the atoms that lie furthest from the defect. The atoms described are any hydroxyl's O, the nearest metal to any H on metal and, where electrons are trapped, the nearby metal or pair of metals whose spheres gain most s electrons in r²SCAN. Beside an H, those must also match the metals that hold the electrons in our DFT code. If that leaves no O or no metal, the most changed one is added, which is that within 4 Å whose 1s level the defect moves most, up or down. In, Ga and Zn count as bonded to O within 2.65, 2.35 and 2.5 Å, and to H within 2.45, 2.2 and 2.25, and H to O within 1.3.", "film's_making": "The film is modelled by 6 cubic, periodic and stoichiometric cells of 150 atoms, with no surface and no hydrogen of their own. A learned potential cooled each from a melt, at 30 K/ps from 1,900 to 700 K, at no pressure. Most compositions were cooled more slowly, but those like this one then tend to crystallise. 2 more of this film's cells were dropped for beginning to crystallise. r²SCAN relaxed the cells to zero pressure, though a cube keeps a shear stress of about 1 GPa, and aged them: it put a vacancy (neutral, and +2) or a proton at each O, or a hydride beside each metal atom, relaxed, undid that and relaxed again, and kept any form that was over 0.04 eV lower with no O–O or metal–metal bond. A wider search can still find lower ones. A sputtered or ALD film isn't made so, and its structure may differ.", "known_errors": "An initial-state shift can have the wrong sign beside a defect: in our first 450 or so defects, r²SCAN's hole added 0.4 to 1.0 eV at a hydroxyl, and took 0.3 to 1.0 eV from a metal with trapped electrons, 0.2 ± 0.1 from a hydride's metal and 0.1 ± 0.2 from an O beside a vacancy. Beside a charged defect that was alone, with no free carriers, the shifts would be roughly 0.2 eV higher for each positive charge and lower for each negative one, which can be 100% of them, and that isn't added. The few drawn atoms leave the zero of the shifts with a hole unsure by about 0.04 eV, or 8% of a shift of 0.5 eV. In five defects' cells, a cutoff of 600 eV or four k-points moved r²SCAN's shifts by at most 0.01 eV, or 2% of their mean size. Between gases, such shifts were within about 5% of those of PySCF with all electrons, though each metal had only two or three gases. No larger cell was tried, and no second code has repeated a film.", "lab_check": "Against hydroxyls' measured O 1s shifts in eight crystalline hydroxides and oxyhydroxides, r²SCAN's were 14% (0.16 eV) off on average, mostly too small, which passes our bar of 25%. LAK's and HSE06's were 12% off. In amorphous InGaZnO₄, ZnGa₂O₄ and ZnAl₂O₄, seven separations of O 1s from a metal's line, less the same in that metal's own oxide, were 92% (0.23 eV) off in r²SCAN, which misses that bar, though the sources themselves scatter by 0.1 to 0.3 eV. The shifts of metal–metal bonds in GaSe and InSe had the right sign and were 33% too small, but are too few for a test. No shift at a vacancy or a hydride was checked.", "series": "XPS shifts: added H atoms in amorphous In–Zn oxide (In:Zn = 1:5)", "cell": {"name": "cell 5, site 147", "atoms_with_no_defect": "In12 Zn60 O78", "side_Å": 12.18, "film's_density_g/cm³": 5.92}, "charge": "−1", "hydrogen_is": "H on metal", "atoms_within_4_Å_of_the_defect_or_described_below,_by_their_numbers_in_this_cell,_xyz_in_Å": "H 150: 0.00 0.00 0.00; In 11: -1.07 1.22 -0.74; O 120: 2.09 1.56 0.05; Zn 52: 0.00 -2.39 1.17; O 91: -1.73 -0.46 -2.06; In 3: 2.00 0.65 -1.84; O 125: 1.42 -1.35 1.99; O 79: 0.40 -2.77 -0.81; Zn 65: 1.00 2.32 1.45; Zn 61: -2.54 -1.37 -0.48; O 143: -0.97 2.47 1.31; O 147: 0.33 1.99 -2.21; O 101: -2.96 0.34 0.56; Zn 40: 2.90 0.00 1.20; In 1: -0.28 -1.87 -2.57; O 98: -1.96 -2.29 1.14; O 78: 3.13 -0.87 -0.59; Zn 47: -2.61 -0.82 2.22; Zn 20: 0.67 -0.34 3.45; O 141: 1.43 -0.88 -3.16; Zn 33: 2.38 -2.74 -0.60; O 89: -1.30 -0.10 3.50; O 105: -2.51 2.63 -1.20; O 138: 1.43 1.53 3.22; Zn 68: -1.38 1.88 3.15", "about_this_form": ["This form came from a search for H on metal, which usually isn't the lowest at this charge: in r²SCAN a hydroxyl beside a metal–metal bond is often lower.", "The film doesn't go back once this defect is undone, so its changes include a lasting rearrangement."], "atoms": [{"line": "O 1s of atom 91", "is": "the most changed O within 4 Å", "neighbours_(and_how_many_O_each_metal_has)": "Zn at 1.99 Å (4 O), Zn at 2.00 Å (4 O), In at 2.09 Å (4 O), In at 2.23 Å (5 O)", "from_the_defect_Å": 2.73, "in_the_perfect_film": "Zn at 1.99 Å (4 O), Zn at 2.06 Å (4 O), In at 2.11 Å (4 O), In at 2.19 Å (6 O)", "moved_from_there_Å": 0.28, "initial-state_shift_in_r²SCAN_eV": 0.37, "of_which_the_change_from_the_perfect_film_eV": -0.29, "shift_with_the_hole_eV": {"r²SCAN": 0.36, "LAK": 0.39, "HSE06": 0.4}}, {"line": "In 3d of atom 11", "is": "the nearest metal to an H on metal", "neighbours": "O at 2.07, 2.17, 2.23, 2.41 and 2.45 Å; H at 1.78 Å; nearest metal Zn at 2.98 Å", "from_the_defect_Å": 1.78, "in_the_perfect_film": "O at 2.08, 2.15, 2.19, 2.20, 2.33 and 2.52 Å; nearest metal Zn at 3.04 Å", "moved_from_there_Å": 0.22, "initial-state_shift_in_r²SCAN_eV": 0.03, "of_which_the_change_from_the_perfect_film_eV": -0.2, "shift_with_the_hole_eV": {"r²SCAN": -0.12, "LAK": -0.12, "HSE06": -0.17}}], "other_atoms_within_4_Å": {"columns": "the atom (and its neighbours), its distance from the defect in Å, its initial-state shift in r²SCAN, and the change in that from the perfect film, in eV", "rows": ["O 120 (InZn3, was In2Zn2) 2.61 0.07 -0.01", "Zn 52 (4 O) 2.66 0.04 -0.06", "In 3 (5 O) 2.79 0.13 -0.07", "O 125 (Zn4) 2.79 0.01 0.01", "O 79 (In2Zn2) 2.91 0.11 -0.07", "Zn 65 (4 O) 2.91 -0.09 -0.06", "Zn 61 (4 O) 2.92 0.26 0.00", "O 143 (In2Zn3) 2.96 0.16 -0.15", "O 147 (In2Zn2) 2.99 -0.12 0.07", "O 101 (In2Zn3) 3.03 -0.11 -0.14", "Zn 40 (5 O) 3.14 0.29 0.01", "In 1 (4 O) 3.19 0.51 0.01", "O 98 (Zn4) 3.22 0.06 -0.06", "O 78 (InZn3) 3.30 0.07 -0.04", "Zn 47 (4 O) 3.52 -0.08 -0.04", "Zn 20 (4 O) 3.53 -0.17 0.04", "O 141 (In3Zn) 3.58 0.47 0.14", "Zn 33 (4 O) 3.68 -0.16 -0.05", "O 89 (Zn4) 3.73 0.34 0.02", "O 105 (In2Zn) 3.83 -0.49 -0.02", "O 138 (Zn4) 3.84 0.16 0.06", "Zn 68 (4 O) 3.92 0.06 -0.05"]}, "initial-state_shifts_in_r²SCAN_of_the_cell's_78_O": {"mean_change_from_the_perfect_film_of_the_13_within_4_Å_eV": -0.04, "greatest_eV": {"here": 0.9, "at_the_same_sites_in_the_perfect_film": 0.9}, "number_over_+0.8_eV": {"here": 1, "at_the_same_sites_in_the_perfect_film": 1}}, "rough_addition_to_the_shifts_beside_the_defect_if_it_were_alone,_with_no_background_or_free_carriers,_as_a_point_charge_in_the_film's_calculated_static_permittivity_eV": -0.23, "mean_seconds_for_one_hole_on_16_vCPUs,_with_the_last_two_starting_from_r²SCAN's_orbitals": {"the start in PBEsol": 178, "r²SCAN": 261, "LAK": 298, "HSE06": 1796}, "run_times": ["r²SCAN ground state, with core levels and field gradients, in VASP, 2 runs (150 to 151 atoms): 300 to 380 s each on 16 vCPUs (AMD EPYC, Intel Xeon).", "single points with a core hole in r²SCAN, then LAK, then HSE06, in VASP, 2 runs (151 atoms): 2,405 to 2,666 s each on 16 vCPUs (AMD EPYC, Intel Xeon).", "LAK ground state, with core levels and field gradients, in VASP (151 atoms): 482 s on 16 vCPUs (AMD EPYC).", "HSE06 ground state, with core levels and field gradients, in VASP (151 atoms): 1,968 s on 16 vCPUs (Intel Xeon)."]}